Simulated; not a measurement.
{"formula": "KEuPSe4", "space_group": "P2_1/m", "property": "relaxed structure and ground state", "method": {"name": "r²SCAN+D3", "program": "dft", "in_general": "The crystal is relaxed with density functional theory in a plane-wave PAW code, using r²SCAN+D3, with spin. That is r²SCAN, a meta-GGA functional, with the D3(BJ) correction for dispersion forces. DFT starts from a learned potential's guess (PET-MAD or PET-OMat) where that lies near the starting structure, and from the starting structure too where the guess goes far. A few collinear magnetic orders are tried wherever a moment survives, and the relaxation keeps the starting symmetry unless such an order lowers it. All this is at 0 K, for perfectly ordered crystals, without zero-point energy, spin–orbit coupling or a Hubbard U. D3 adds an attraction between pairs of atoms, whose strength goes by their elements and their numbers of neighbours. It is used with Becke–Johnson damping and without its three-body term. D4 has one, but its pair terms differ too, since they depend on charges and have other fitted numbers. In the binding between layers, chains or molecules, that difference outweighed the triples in about half of 38 crystals that we compared. For some elements the pairs' strength can change abruptly with the number of neighbours, which put steps of up to 75 meV per atom in the energies of their measured crystals as we scaled the cells. Such steps turned up with Cr, Mn, Fe, Co, Ni, Ge, Mo, Tc, Ru, Pd, In, Sn, W, Re, Tl and Pb, though seldom with some of them.", "caveats": ["r²SCAN can make the volume of a compound of divalent Eu 5% too small. It also binds trivalent Eu too weakly, by about 0.6 eV for each Eu atom beyond its usual error, in our test against measurement.", "The ground state's runs didn't search the filling of the open d or f shell, so a state of lower energy, perhaps with a gap, may have been missed."]}, "notes": ["r²SCAN can make the volume of a compound of divalent Eu 5% too small. It also binds trivalent Eu too weakly, by about 0.6 eV for each Eu atom beyond its usual error, in our test against measurement."], "caution": "Some of these results are doubtful; see the notes after them.", "structure": {"cell": {"a": 6.802, "b": 6.901, "c": 8.896, "beta": 107.75}, "sites": [["K", "2e", 0.226, 0.25, 0.4306], ["Eu", "2e", 0.2716, 0.25, 0.951], ["P", "2e", 0.7023, 0.25, 0.8042], ["Se", "2e", 0.8787, 0.25, 0.0584], ["Se", "2e", 0.9023, 0.25, 0.6513], ["Se", "4f", 0.4944, 0.5039, 0.7579]], "relaxed_in": "r²SCAN+D3", "starting_structure": "a measured one from the Crystallography Open Database", "before_relaxation": {"space_group": "P2_1/m", "cell": {"a": 6.847, "b": 6.952, "c": 9.044, "beta": 107.68}, "sites": [["K", "2e", 0.2265, 0.25, 0.4305], ["Eu", "2e", 0.2713, 0.25, 0.9525], ["P", "2e", 0.6985, 0.25, 0.8037], ["Se", "2e", 0.8702, 0.25, 0.0529], ["Se", "2e", 0.9007, 0.25, 0.655], ["Se", "4f", 0.4951, 0.5018, 0.7558]]}}, "values": {"volume_Å3_per_atom": 28.4, "density_g_per_cm3": 4.49, "formation_energy_eV_per_atom": -1.167, "band_gap_eV": 0.06, "least_direct_gap_eV": 0.18, "magnetic_order": "ferromagnetic", "net_spin_moment_μB_per_formula_unit": 7.0, "largest_atomic_spin_moment_μB": 6.84}, "measured": ["Measured at 173 K: a = 6.847 Å, b = 6.952 Å, c = 9.044 Å and β = 107.68° (Aitken et al., Inorganic Chemistry, 2000; COD 4320829). The relaxed volume is 3.0% smaller. In the measured cell, the relaxed fractional coordinates put every atom within 0.07 Å of its measured place."], "notes_on_the_results": {"notes": ["Relaxed KEuPSe₄: space group P2_1/m, 14 atoms in the primitive cell, 28.40 Å³ per atom, 4.49 g/cm³", "Neighbours: K has 8 Se at 3.36 to 3.58 Å. Eu has 8 Se (6 at 3.06 to 3.15 and 2 at 3.59 Å) [1 more Se at 3.94 Å]. P has 4 Se (1 at 2.20 and 3 at 2.21 Å). Se1 has 1 P at 2.21 Å, 3 Eu (1 at 3.10 and 2 at 3.59 Å) and 1 K at 3.43 Å. Se2 has 1 P at 2.20 Å, 1 Eu at 3.06 Å and 3 K (1 at 3.37 and 2 at 3.58 Å). Se3 has 1 P at 2.21 Å, 2 Eu at 3.10 and 3.15 Å and 2 K at 3.36 and 3.41 Å. The shortest Eu–P distance is 3.55 Å and K–P 3.87 Å.", "DFT ends in this structure both from the starting structure and from a learned potential's guess.", "Formation energy: −1.167 eV per atom, from bcc K (space group Im-3m), distorted bcc Eu (space group Cmme, antiferromagnetic in r²SCAN+D3), black P (space group Cmce; measured enthalpies usually start from red P or else from white P, which lies higher) and trigonal Se (space group P3_121).", "Magnetism: undecided, since the lowest states are too close to rank with confidence. One has opposed spins and no net moment, and the results here are for another, which is ferromagnetic, with a net moment of 7.00 μB per formula unit (μ₀M = 0.410 T). The pairs that Se bridges at over 140° are Eu–Se–Eu at 6.80 Å (150°) and 6.90 Å (148°). The moments within atomic spheres, whose radii are about 0.4 of each atom's shortest bond and so grow with it, are Eu 6.84 μB.", "No state is clearly lower than this one, of those found from ten collinear starts. On the structure relaxed from parallel spins, rougher runs with fewer k-points give the states these energies in meV per Eu, by the share of Eu–Eu pairs that are opposed: half at 4.55 Å, half at 5.32 Å, none at 6.80 Å, all at 6.90 Å and half at 8.48 Å, −0.2; none at 4.55 Å, none at 5.32 Å, none at 6.80 Å, none at 6.90 Å and all at 8.48 Å, −0.2; half at 4.55 Å, half at 5.32 Å, all at 6.80 Å, all at 6.90 Å and half at 8.48 Å, 0.0; parallel, 0. With the full k-points, and relaxed only where that promised a gain, the best other state lies 0.2 meV per Eu lower. That is within these runs' error, and here parallel spins are shown. The list leaves out further states, from +0.1 up.", "Band gap (r²SCAN+D3): 0.06 eV, from the top of the valence bands at Γ in the majority spin to the bottom of the conduction bands at the zone-boundary point k = (0.5, 0, 0) in the other. The least direct gap within one spin is 0.18 eV, at the zone-boundary point k = (0.5, 0, 0). But r²SCAN puts europium's filled 4f states too high, so the real gap may be much wider. Here k is in the reciprocal axes of the conventional cell."], "on_the_method": {"caveats": ["The least direct gap within one spin is 0.18 eV, at the zone-boundary point k = (0.5, 0, 0). But r²SCAN puts europium's filled 4f states too high, so the real gap may be much wider."]}}, "run_times": {"this_calculation": ["r²SCAN+D3 single point, 2 runs (14 atoms, 24 k-points, spin-polarised): 26 to 27 s each on 4 vCPUs (Intel Xeon).", "r²SCAN+D3 single point, 19 runs (spin-polarised): from 8 s (14 atoms, 80 k-points, light settings) to 3.6 min (28 atoms, 120 k-points) on 16 vCPUs, summing to 12 min.", "r²SCAN+D3 relaxation, 2 runs (14 atoms, spin-polarised): 33 s (24 k-points, 5 steps) and 89 s (54 k-points, 7 steps) on 16 vCPUs.", "r²SCAN+D3 single point with band energies, 3 runs (14 atoms, 240 k-points, spin-polarised): from 44 s (bands at 182 k-points) to 86 s (bands at 10 k-points) on 16 vCPUs (AMD EPYC), summing to 3.6 min.", "s-dftd3, D3 dispersion energies at several volumes (14 atoms): 1 s on 4 vCPUs (Intel Xeon).", "Together these used 4.7 vCPU-hours."]}}